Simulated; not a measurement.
{"formula": "Fe5Ga2Si", "space_group": "I4/mmm", "property": "surface energy and work function", "of": {"face": "(0 0 1)", "termination": "Ga, with 2 Fe at 1.85 Å beneath it as cut"}, "method": {"name": "r²SCAN on a slab", "program": "dft", "known_error": "In our r²SCAN tests on four faces of Fe and Ni, work functions were 0.25 to 1.0 eV too low, and Fe's mean surface energy matched measurement; other magnets' are untested."}, "notes": ["The slab was started in the crystal's magnetic order, and no other was tried at the face.", "The surface stress is rough: in our test on one face of a metal, it went from 0.8 to 1.9 N/m with the mesh and the thickness.", "The moments are sizes, for each element's outermost atoms, however deep those lie. Each is within a sphere whose radius is about 0.4 of its atom's shortest bond, so a change in that bond at the face changes the value by that alone.", "The cut parts a slightly buckled plane of atoms, and a face that ends in the whole plane can have very different values.", "The cut breaks 60.6 Fe–Ga (2.67 Å) and 30.3 Ga–Ga (2.57 Å) bonds per nm², for the two new faces together.", "The slab is bare and stoichiometric. A learned potential (PET-OMat) chose its cut and starting positions, from which r²SCAN relaxed it. A reconstruction may have been missed, and no other thickness was tried.", "The remaining notes are on the crystal's structure and ground state.", "r²SCAN puts the magnetic metals Cr, Fe and Co too low in energy beside many of their compounds, so one that has been made can seem unstable, most of all where that element is among its competing phases.", "r²SCAN can give a metal moments that are too large, or that the real one lacks, and can choose the wrong order."], "caution": "The crystal's structure or ground state is in some doubt; see the notes after the results.", "structure": {"cell": {"a": 3.634, "c": 14.821}, "sites": [["Fe", "2a", 0, 0, 0], ["Fe", "8g", 0, 0.5, 0.1213], ["Ga", "4e", 0, 0, 0.2464], ["Si", "2b", 0, 0, 0.5]], "relaxed_in": "r²SCAN", "starting_structure": "a calculated one from the Alexandria database", "slab": {"atoms": 16, "thickness_A": 14.8, "surface_cell": {"a": 3.63, "b": 3.63, "gamma": 90.0}}}, "values": {"surface_energy_J_per_m2": 1.89, "work_function_eV": 4.19, "tensile_surface_stress_averaged_over_directions_N_per_m": 1.7, "outer_atoms_move_out_from_slab_middle_A": {"Ga": -0.25}, "moment_within_spheres_of_topmost_atoms_μB": {"Fe": 2.5}, "their_moment_within_spheres_in_the_crystal_μB": {"Fe": 2.62}}, "ground_state": {"method": "r²SCAN", "program": "dft", "energy_above_hull_meV_per_atom": 46, "magnetic_order": "antiferromagnetic"}, "notes_on_the_results": {"notes": ["The remaining notes are on the crystal's structure and ground state.", "The crystal's relaxation moved far from the starting structure."]}, "run_times": {"this_property": ["The learned potential PET-OMat, first guess at the structure, which DFT may not use (16 atoms): 8 s on 4 vCPUs (AMD EPYC).", "The learned potential PET-OMat, screening and relaxations of candidate slabs, 4 runs: from 11 s (at most 101 atoms) to 2.8 min (at most 96 atoms, 10 faces) on 16 vCPUs (AMD EPYC), summing to 4.9 min.", "r²SCAN relaxation in a fixed cell, 3 runs (spin-polarised, cell with vacuum): from 18 s (16 atoms, 100 k-points, 5 steps) to 4.5 min (48 atoms, 30 k-points, 7 steps) on 16 vCPUs, summing to 8.4 min.", "r²SCAN single point (48 atoms, 60 k-points, spin-polarised, cell with vacuum): 8 s on one H100 GPU.", "r²SCAN single point (16 atoms, 1,080 k-points, spin-polarised): 3.0 min on 4 vCPUs (Intel Xeon Platinum 8488C).", "r²SCAN single point, 4 runs (spin-polarised): from 31 s (16 atoms, 1,125 k-points) to 3.8 min (48 atoms, 60 k-points, cell with vacuum) on 16 vCPUs, summing to 6.0 min.", "Together these used 5.3 vCPU-hours and 8 s of an H100.", "These runs were for 3 cuts of its faces together."]}}